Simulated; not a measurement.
{"material": "Pm-3m ScPt(110) on P6₃/mcm Ti₅Si₃(10-10)", "family": "joints between two conductors", "design": {"substrate": "Ti5Si3", "film": "ScPt", "fit": 1}, "method": "One abrupt interface between two stoichiometric slabs in vacuum, at 0 K, with the film strained to the substrate. Indices are on the axes of each space group's standard setting. Each crystal was relaxed beforehand in r²SCAN+rVV10 in VASP. The learned potential PET-MAD ranked its faces and endings, and with D3 chose the arrangement, and but for magnetic metals and some other magnets set the film's thinning and inner displacements and each slab's far face, which DFT holds as they are. r²SCAN+rVV10 in our DFT code (PAW, 480 eV, dipole correction) relaxed up to 6 Å on each side of the interface, and the same atoms of each slab alone, for up to three pairs of endings. The values are those of the pair with the highest work of separation less the cost of its two cuts, which is the potential's less what the bare slabs gain in DFT.", "check_against_measurements": {"summary": "The works were compared with published values for 30 pairs. The 6 pairs of solid elements, whose values rest on estimated surface energies, were 0.27 J/m² off (root mean square), but the 24 of a metal on a carbide, nitride or boride, mostly measured as liquid drops and then raised by 28% (the median by which the solid metals' calculated surface energies exceed their liquids' measured surface tensions), were 1.3 J/m² too high on average, and their differences hardly beat predicting none (1.15 against 1.26 J/m²). The work functions of 41 faces, nearly all of elements, were 0.31 eV off, and 0.11 eV too low on average. Works between other compounds, and the distance, are unchecked. About a fifth of the library was added after this comparison: most of its magnets, ordered alloys and semimetals, every crystal of over 24 atoms, and those with Pr, Nd or a noble gas.", "properties": {"work of separation": {"bar": "missed, with an error in a change of 1.18 J/m², against a bar of 0.45 and 1.44 for predicting no change", "least_change_taken_as_resolved": "1.45 J/m²"}, "contact potential": {"bar": "missed, with an error in a change of 0.41 eV, against a bar of 0.30 and 0.82 for predicting no change", "least_change_taken_as_resolved": "0.45 eV"}}}, "warnings": ["Nothing tests how far the two crystals would react in time, or whether this interface could be grown. Other faces, endings or oxygen contents can give very different values."], "substrate": {"formula": "Ti5Si3", "space_group": "P6_3/mcm", "lattice_lengths_A": [7.44, 7.44, 5.104], "face": "(10-10)", "cells_in_the_ending": 1, "outer_planes_before_relaxing": "Ti₂, Ti₂ at 0.5 Å, Si₂ at 0.9 Å, Si₂ at 2.3 Å", "on_the_relaxed_bare_face": "each element's outermost atom lies at a depth of 0.0 Å for Ti and 0.6 Å for Si", "bare_work_function_eV": 3.66}, "film": {"formula": "ScPt", "space_group": "Pm-3m", "lattice_lengths_A": [3.282, 3.282, 3.282], "face": "(110)", "cells_in_the_ending": 1, "outer_planes_before_relaxing": "ScPt, ScPt at 2.3 Å", "on_the_relaxed_bare_face": "each element's outermost atom lies at a depth of 0.0 Å for Sc and 0.3 Å for Pt", "note": "The lattice lengths are the unstrained crystal's, and the bare levels the strained film's.", "bare_work_function_eV": 3.76}, "fit": "8 cells of ScPt(110) on 3 of Ti₅Si₃(10-10), with [1-10] along [1-213], in 113.9 Å² and 176 atoms; the film is strained by −1.8% and −4.8% in the plane and +3.6% along its normal", "values": {"work_of_separation_J_per_m2": 3.35, "shortest_distance_across_A": 2.38, "contact_potential_eV": 0.09}, "standard_errors": {}, "definitions": {"work_of_separation_J_per_m2": "The energy to part the interface into two relaxed slabs, with the film still strained.", "shortest_distance_across_A": "The shortest distance between an atom of the substrate and one of the film.", "contact_potential_eV": "The film's work function less the substrate's, on the bare faces that join."}, "search": ["the learned potential PET-MAD, with D3's dispersion, relaxed 30 placings of 3 pairs of endings, and has a work of separation of 3.47 J/m² for this one", "Ti₅Si₃ ends, before relaxing and in one cell of its face, in Ti₂, Ti₂ at 0.5 Å, Si₂ at 0.9 Å, Si₂ at 2.3 Å", "ScPt ends, before relaxing and in one cell of its face, in ScPt, ScPt at 2.3 Å"], "other_endings": ["in the same DFT with Ti₅Si₃ ending in Si₂, Ti₂ at 0.4 Å, Ti₂ at 0.9 Å, Ti₂Si₂ at 2.5 Å, which ranks 0.40 J/m² behind: contact potential −0.90 eV and work of separation 2.92 J/m², with a bare work function of 4.66 eV for Ti₅Si₃ and Pt–Si nearest across (its joined cell's furthest atom, of Pt, moved 0.93 Å)", "in the same DFT with Ti₅Si₃ ending in Ti₂Si₂, Ti₂ at 1.6 Å, Ti₂ at 2.1 Å, Si₂ at 2.5 Å, which ranks 0.53 J/m² behind: contact potential −0.22 eV and work of separation 2.82 J/m², with a bare work function of 3.98 eV for Ti₅Si₃ and Pt–Si nearest across (its joined cell's furthest atom, of Pt, moved 1.40 Å; less sure, for a rearranged joined cell)"], "bonding": "shortest distance across 2.38 Å (Pt–Si, the film's atom first); contacts within 1.17 times their covalent radii and 0.7 Å of both atoms' shortest: Pt–Si 1.8 per nm² at 2.38 Å, Pt–Ti 19.3 per nm² at 2.52–3.24 Å, Sc–Ti 12.3 per nm² at 2.74–3.13 Å, Sc–Si 3.5 per nm² at 2.88 Å", "structure": {"cell_A": [[5.104, 7.44, 0.0], [-10.207, 7.44, 0.0], [0.0, 0.0, 36.0]], "symbols": "Ti Ti Si Si Ti Ti Ti Ti Si Si Si Si Ti Ti Ti Ti Ti Ti Si Si Ti Ti Ti Ti Si Si Si Si Ti Ti Ti Ti Ti Ti Si Si Ti Ti Ti Ti Si Si Si Si Ti Ti Ti Ti Ti Ti Si Si Ti Ti Ti Ti Si Si Si Si Ti Ti Ti Ti Ti Ti Si Si Ti Ti Ti Ti Si Si Si Si Ti Ti Ti Ti Ti Ti Si Si Ti Ti Ti Ti Si Si Si Si Ti Ti Ti Ti Sc Pt Sc Pt Sc Pt Sc Pt Sc Pt Sc Pt Sc Pt Sc Pt Sc Pt Sc Pt Sc Pt Sc Pt Sc Pt Sc Pt Sc Pt Sc Pt Sc Pt Sc Pt Sc Pt Sc Pt Sc Pt Sc Pt Sc Pt Sc Pt Sc Pt Sc Pt Sc Pt Sc Pt Sc Pt Sc Pt Sc Pt Sc Pt Sc Pt Sc Pt Sc Pt Sc Pt Sc Pt Sc Pt Sc Pt Sc Pt", "substrate_atoms": 96, "positions_from_the_learned_potential_A": [[-1.28, 9.36, 6.63], [-3.82, 12.97, 6.63], [-1.27, 11.97, 6.53], [-3.84, 10.36, 6.53], [-6.38, 6.5, 8.11], [-3.83, 8.38, 8.11], [-5.1, 11.16, 8.68], [-2.55, 11.16, 8.67], [-3.83, 13.43, 9.06], [-1.28, 8.89, 9.06], [-6.38, 5.18, 10.44], [-3.83, 9.69, 10.44], [5.1, 7.44, 10.83], [-7.65, 7.44, 10.83], [-3.83, 12.09, 11.34], [-1.28, 10.23, 11.34], [-6.37, 5.57, 12.94], [-3.84, 9.31, 12.94], [-1.28, 8.25, 12.94], [-8.92, 6.63, 12.95], [-1.28, 10.24, 14.53], [-3.83, 12.08, 14.53], [-5.1, 7.44, 15.09], [-2.55, 7.47, 15.1], [-3.85, 9.73, 15.43], [-6.35, 5.16, 15.43], [-1.23, 8.95, 16.86], [-3.87, 13.37, 16.87], [-5.13, 11.11, 17.3], [-2.55, 11.16, 17.17], [-3.81, 8.44, 17.65], [-6.4, 6.44, 17.66], [-6.39, 9.36, 6.63], [1.28, 5.53, 6.63], [-6.37, 11.97, 6.53], [1.26, 2.92, 6.53], [3.83, 6.5, 8.11], [-8.93, 8.38, 8.11], [-0.0, 3.72, 8.68], [2.55, 3.72, 8.67], [1.28, 5.99, 9.06], [-6.38, 8.89, 9.06], [-6.38, 12.62, 10.44], [1.28, 2.25, 10.44], [-0.0, 7.44, 10.83], [2.55, 7.44, 10.83], [1.28, 4.65, 11.34], [-6.38, 10.23, 11.34], [-6.38, 13.01, 12.95], [-8.92, 9.29, 12.95], [-6.38, 8.23, 12.95], [1.27, 6.64, 12.94], [-6.4, 10.2, 14.55], [1.26, 4.61, 14.5], [-5.11, 14.84, 15.09], [-7.66, 7.41, 15.1], [1.27, 2.25, 15.46], [-6.4, 12.56, 15.44], [-6.42, 8.86, 16.89], [1.28, 5.96, 16.72], [0.0, 3.72, 17.23], [-7.65, 11.14, 17.31], [-9.0, 8.36, 17.69], [3.78, 6.48, 17.58], [-1.28, 1.92, 6.63], [-3.82, 5.53, 6.63], [-1.27, 4.53, 6.53], [-3.84, 2.92, 6.53], [-1.27, 6.5, 8.11], [1.27, 8.38, 8.11], [-0.0, 11.16, 8.68], [-2.55, 3.72, 8.67], [-3.83, 5.99, 9.06], [-1.28, 1.45, 9.06], [-1.28, 5.18, 10.44], [1.28, 9.69, 10.44], [-5.1, 7.44, 10.83], [-2.55, 7.44, 10.83], [-3.83, 4.65, 11.34], [-1.28, 2.79, 11.34], [-1.28, 5.59, 12.95], [1.28, 9.31, 12.95], [3.84, 8.24, 12.94], [-3.82, 6.65, 12.95], [-1.27, 2.83, 14.5], [-3.81, 4.68, 14.55], [0.0, 7.48, 15.09], [2.55, 7.44, 15.07], [1.29, 9.76, 15.44], [-1.27, 5.18, 15.46], [-1.28, 1.48, 16.72], [-3.78, 6.02, 16.88], [-5.07, 3.77, 17.3], [-2.55, 3.74, 17.31], [1.32, 8.39, 17.58], [-1.21, 6.52, 17.69], [3.83, 6.51, 29.47], [-1.27, 1.85, 29.16], [0.0, 0.92, 26.99], [2.55, 7.44, 27.08], [3.84, 6.51, 24.65], [-1.27, 1.86, 24.65], [0.03, 1.02, 22.38], [2.56, 7.44, 22.55], [3.78, 6.74, 20.27], [-1.28, 1.84, 19.07], [1.28, 2.79, 29.47], [1.28, 5.57, 29.16], [2.56, 4.64, 26.99], [0.0, 3.72, 27.08], [1.28, 2.79, 24.65], [1.28, 5.58, 24.65], [2.56, 4.67, 22.24], [0.01, 3.72, 22.46], [1.23, 2.97, 20.01], [1.3, 5.61, 19.06], [1.28, 8.37, 29.47], [-3.83, 3.71, 29.16], [-2.55, 2.78, 26.99], [0.0, 9.3, 27.08], [1.28, 8.37, 24.65], [-3.82, 3.72, 24.65], [-2.55, 2.78, 22.24], [-0.09, 9.27, 22.32], [1.35, 8.15, 20.28], [-3.78, 3.33, 19.75], [-1.28, 4.65, 29.47], [-1.27, 7.43, 29.16], [0.0, 6.5, 26.99], [-2.55, 5.58, 27.08], [-1.27, 4.65, 24.65], [-1.27, 7.44, 24.65], [-0.01, 6.43, 22.38], [-2.63, 5.58, 22.28], [-1.23, 4.48, 20.0], [-1.21, 7.15, 20.17], [-1.28, 10.23, 29.47], [-6.38, 5.57, 29.16], [-5.1, 4.64, 26.99], [-2.55, 11.16, 27.08], [-1.27, 10.23, 24.65], [-6.37, 5.58, 24.65], [-5.1, 4.56, 22.16], [-2.54, 11.16, 22.08], [-1.37, 9.72, 19.61], [-6.17, 4.93, 19.66], [-3.83, 6.51, 29.47], [-3.83, 9.29, 29.16], [-2.55, 8.36, 26.99], [-5.1, 7.44, 27.08], [-3.82, 6.51, 24.65], [-3.82, 9.3, 24.65], [-2.66, 8.39, 22.15], [-5.1, 7.45, 22.31], [-3.86, 6.28, 19.72], [-4.03, 9.95, 19.65], [-3.83, 12.09, 29.47], [-8.93, 7.43, 29.16], [-7.65, 6.5, 26.99], [-5.1, 13.02, 27.08], [-3.82, 12.09, 24.65], [-8.92, 7.44, 24.65], [-7.53, 6.49, 22.15], [-5.0, 13.07, 22.32], [-3.72, 12.6, 19.61], [-8.97, 7.73, 20.17], [-6.38, 8.37, 29.47], [-6.38, 11.15, 29.16], [-5.1, 10.22, 26.99], [-7.65, 9.3, 27.08], [-6.37, 8.37, 24.65], [-6.37, 11.16, 24.65], [-5.09, 10.33, 22.16], [-7.57, 9.31, 22.28], [-6.34, 8.61, 19.72], [-6.43, 11.56, 19.75]], "relaxed_positions_A": [[-1.28, 9.36, 6.63], [-3.82, 12.97, 6.63], [-1.27, 11.97, 6.53], [-3.84, 10.36, 6.53], [-6.38, 6.5, 8.11], [-3.83, 8.38, 8.11], [-5.1, 11.16, 8.68], [-2.55, 11.16, 8.67], [-3.83, 13.43, 9.06], [-1.28, 8.89, 9.06], [-6.38, 5.18, 10.44], [-3.83, 9.69, 10.44], [5.1, 7.44, 10.83], [-7.65, 7.44, 10.83], [-3.83, 12.09, 11.34], [-1.28, 10.23, 11.34], [-6.37, 5.57, 12.96], [-3.83, 9.31, 12.96], [-1.28, 8.25, 12.96], [-8.93, 6.64, 12.96], [-1.27, 10.25, 14.54], [-3.83, 12.08, 14.54], [-5.1, 7.44, 15.11], [-2.54, 7.46, 15.13], [-3.83, 9.72, 15.47], [-6.37, 5.16, 15.47], [-1.25, 8.96, 16.88], [-3.85, 13.37, 16.88], [-5.13, 11.1, 17.34], [-2.55, 11.16, 17.24], [-3.84, 8.46, 17.72], [-6.36, 6.43, 17.72], [-6.39, 9.36, 6.63], [1.28, 5.53, 6.63], [-6.37, 11.97, 6.53], [1.26, 2.92, 6.53], [3.83, 6.5, 8.11], [-8.93, 8.38, 8.11], [-0.0, 3.72, 8.68], [2.55, 3.72, 8.67], [1.28, 5.99, 9.06], [-6.38, 8.89, 9.06], [-6.38, 12.62, 10.44], [1.28, 2.25, 10.44], [-0.0, 7.44, 10.83], [2.55, 7.44, 10.83], [1.28, 4.65, 11.34], [-6.38, 10.23, 11.34], [-6.38, 13.0, 12.96], [-8.93, 9.3, 12.97], [-6.39, 8.23, 12.96], [1.26, 6.64, 12.96], [-6.39, 10.2, 14.57], [1.27, 4.61, 14.53], [-5.1, 14.85, 15.12], [-7.66, 7.42, 15.13], [1.27, 2.26, 15.5], [-6.4, 12.55, 15.47], [-6.43, 8.86, 16.92], [1.29, 5.96, 16.75], [0.0, 3.72, 17.29], [-7.64, 11.15, 17.4], [-9.03, 8.36, 17.72], [3.78, 6.49, 17.59], [-1.28, 1.92, 6.63], [-3.82, 5.53, 6.63], [-1.27, 4.53, 6.53], [-3.84, 2.92, 6.53], [-1.27, 6.5, 8.11], [1.27, 8.38, 8.11], [-0.0, 11.16, 8.68], [-2.55, 3.72, 8.67], [-3.83, 5.99, 9.06], [-1.28, 1.45, 9.06], [-1.28, 5.18, 10.44], [1.28, 9.69, 10.44], [-5.1, 7.44, 10.83], [-2.55, 7.44, 10.83], [-3.83, 4.65, 11.34], [-1.28, 2.79, 11.34], [-1.28, 5.58, 12.97], [1.28, 9.32, 12.96], [3.84, 8.24, 12.96], [-3.82, 6.65, 12.96], [-1.27, 2.83, 14.53], [-3.82, 4.68, 14.57], [0.0, 7.48, 15.12], [2.55, 7.44, 15.08], [1.3, 9.77, 15.47], [-1.27, 5.18, 15.5], [-1.29, 1.48, 16.75], [-3.77, 6.02, 16.92], [-5.08, 3.78, 17.34], [-2.56, 3.73, 17.4], [1.32, 8.39, 17.59], [-1.18, 6.52, 17.72], [3.82, 6.5, 29.57], [-1.28, 1.85, 29.26], [-0.0, 0.92, 27.09], [2.55, 7.44, 27.18], [3.83, 6.51, 24.74], [-1.27, 1.86, 24.74], [0.02, 1.01, 22.43], [2.56, 7.44, 22.63], [3.78, 6.73, 20.31], [-1.31, 1.85, 19.11], [1.27, 2.78, 29.57], [1.27, 5.57, 29.26], [2.55, 4.64, 27.09], [-0.0, 3.72, 27.18], [1.28, 2.79, 24.74], [1.28, 5.58, 24.74], [2.55, 4.67, 22.29], [0.01, 3.72, 22.57], [1.23, 2.96, 20.07], [1.31, 5.6, 19.11], [1.27, 8.36, 29.57], [-3.83, 3.71, 29.26], [-2.55, 2.78, 27.09], [-0.0, 9.3, 27.18], [1.28, 8.37, 24.74], [-3.82, 3.72, 24.74], [-2.54, 2.78, 22.29], [-0.07, 9.27, 22.4], [1.34, 8.16, 20.32], [-3.79, 3.33, 19.79], [-1.28, 4.64, 29.57], [-1.28, 7.43, 29.26], [-0.0, 6.5, 27.09], [-2.55, 5.58, 27.18], [-1.27, 4.65, 24.74], [-1.27, 7.44, 24.74], [-0.01, 6.44, 22.43], [-2.61, 5.57, 22.36], [-1.23, 4.49, 20.07], [-1.23, 7.15, 20.21], [-1.28, 10.22, 29.57], [-6.38, 5.57, 29.26], [-5.1, 4.64, 27.09], [-2.55, 11.16, 27.18], [-1.27, 10.23, 24.74], [-6.38, 5.58, 24.74], [-5.1, 4.57, 22.25], [-2.55, 11.16, 22.16], [-1.34, 9.72, 19.66], [-6.2, 4.9, 19.72], [-3.83, 6.5, 29.57], [-3.83, 9.29, 29.26], [-2.55, 8.36, 27.09], [-5.11, 7.44, 27.18], [-3.82, 6.51, 24.74], [-3.82, 9.3, 24.74], [-2.66, 8.38, 22.21], [-5.1, 7.45, 22.39], [-3.89, 6.27, 19.79], [-4.0, 9.98, 19.72], [-3.83, 12.08, 29.57], [-8.93, 7.43, 29.26], [-7.66, 6.5, 27.09], [-5.11, 13.02, 27.18], [-3.82, 12.09, 24.74], [-8.93, 7.44, 24.74], [-7.54, 6.5, 22.21], [-5.02, 13.05, 22.4], [-3.75, 12.61, 19.66], [-8.96, 7.74, 20.21], [-6.38, 8.36, 29.57], [-6.38, 11.15, 29.26], [-5.1, 10.22, 27.09], [-7.66, 9.3, 27.18], [-6.38, 8.37, 24.74], [-6.38, 11.16, 24.74], [-5.1, 10.32, 22.25], [-7.59, 9.31, 22.36], [-6.31, 8.61, 19.79], [-6.41, 11.56, 19.79]], "largest_force_eV_per_A": 0.017}, "run_times": ["structure search with the learned potential PET-MAD and D3 (176 atoms): 281 s on 16 vCPUs (AMD EPYC).", "r²SCAN+rVV10 relaxation of a slab in our DFT code, 7 runs (80 to 176 atoms): 74 to 693 s each on 16 vCPUs (AMD EPYC, Intel Xeon).", "r²SCAN+rVV10 single point of a slab in our DFT code, 3 runs (176 atoms): 266 to 439 s each on 60 vCPUs (AMD EPYC, Intel Xeon).", "r²SCAN+rVV10 single point of a slab in our DFT code, 4 runs (80 to 96 atoms): 96 to 176 s each on 16 vCPUs (AMD EPYC, Intel Xeon)."]}